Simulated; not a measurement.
{"formula": "Zr2MnGe2", "space_group": "C2/m", "property": "orbital make-up of the electronic states", "method": {"name": "r²SCAN, with Löwdin's projections of the states", "program": "our DFT code", "known_error": "In our tests on 61 crystals, our DFT code and VASP agreed within 0.05 eV on a centre and 1 point on a share nine times in ten, but another choice of orbitals often changes a share by 10 to 60% of itself, and typically moves a centre by 0.1 eV, or by 0.3 for an early metal's d and 0.7 for a metal's p."}, "notes": ["Our DFT code projects the states on free atoms' orbitals, made orthogonal by Löwdin's method, and our own script averages over energy, so counts and shares are approximate.", "A shell's centre is the mean energy of the middle 80% of its filled states, over all its element's atoms, and its marks are the means around their 10% and 90% points. Its count includes its share of the bonds, so a formally empty shell has one too.", "Energies are from the Fermi level, and states are counted down to −12 eV, or −17 for Zr 4d, Ge 4s and Ge 4p. A shell may have gaps between its marks, so its centre is a mean and needn't be a level. Weight in a distant band can pull a mark far out, and the centre too.", "Densities of states are of both spins, and are converged to about 5%, except beside narrow peaks and in dips. Those at the Fermi level are averaged over about 0.1 eV, so beside a steep edge they take in its tail.", "The rest of the states lies in shells that aren't named, such as most elements' outer s, or in no orbital, as between the atoms. Most metals' empty p shells aren't projected on, so their neighbours' counts and shares take in part of that weight.", "The remaining notes are on the crystal's structure and ground state.", "r²SCAN can give a metal moments that are too large, or that the real one lacks, and can choose the wrong order."], "values": {"filled_shells": {"Zr 4d": {"electrons_per_atom": 3.1, "centre_eV": -2.05, "lower_mark_eV": -6.0, "upper_mark_eV": -0.4}, "Mn 3d": {"electrons_per_atom": 5.7, "centre_eV": -2.7, "lower_mark_eV": -4.3, "upper_mark_eV": -0.8}, "Ge 4s": {"electrons_per_atom": 1.3, "centre_eV": -9.41, "lower_mark_eV": -11.0, "upper_mark_eV": -5.9}, "Ge 4p": {"electrons_per_atom": 3.1, "centre_eV": -3.39, "lower_mark_eV": -6.1, "upper_mark_eV": -1.4}}, "states_at_the_fermi_level_per_eV_per_atom": 0.48, "mean_states_per_eV_per_atom_in_ranges_from_the_fermi_level": {"−1.5 to 0 eV": 0.65, "−0.3 to 0 eV": 0.52, "0 to 0.3 eV": 0.34, "0 to 1.5 eV": 0.55}, "shares_at_the_fermi_level_percent": {"Zr 4d": 50, "Mn 3d": 34, "Ge 4p": 9, "Ge 4s": 1, "the rest": 7}, "states_at_the_fermi_level_per_eV_per_atom_of_its_element": {"Zr 4d": 0.6, "Mn 3d": 0.81, "Ge 4s": 0.009, "Ge 4p": 0.1}}, "structure": {"cell": {"a": 10.596, "b": 3.887, "c": 9.803, "beta": 118.11}, "sites": [["Zr", "4i", 0.0129, 0, 0.1789], ["Zr", "4i", 0.1924, 0, 0.6075], ["Mn", "4i", 0.2881, 0, 0.1377], ["Ge", "4i", 0.3642, 0, 0.933], ["Ge", "4i", 0.4746, 0, 0.6154]], "relaxed_in": "r²SCAN", "starting_structure": "a calculated one from the Alexandria database"}, "ground_state": {"method": "r²SCAN", "program": "our DFT code", "energy_above_hull_meV_per_atom": 67, "magnetic_order": "antiferromagnetic"}, "notes_on_the_results": {"notes": ["Within 1.5 eV of the Fermi level the density of states, per eV and atom and averaged over about 0.1 eV, is highest (0.76) at −0.85 eV. Within 1.5 eV of the Fermi level it is lowest (0.33) at +0.15 eV."]}, "run_times": {"this_property": ["Our DFT code, r²SCAN single point with density of states (20 atoms, 324 k-points, 2,023-point k-mesh for the density of states, spin-polarised): 3.8 min on 16 vCPUs (AMD EPYC)."]}}